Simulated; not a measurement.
{"material": "Ba₀.₅Sr₀.₅Zr₀.₂₅Ti₀.₇₅O₃/PbTiO₃ on SrTiO₃(001)", "family": "junctions of perovskite oxides", "design": {"substrate": "SrTiO3", "face": "001", "first": "Ba0.5Sr0.5Zr0.25Ti0.75O3", "second": "PbTiO3"}, "junction": "Ba₀.₅Sr₀.₅Zr₀.₂₅Ti₀.₇₅O₃/PbTiO₃ on SrTiO₃(001)", "structure": "perovskite", "substrate": "SrTiO₃", "face": "(001)", "method": {"program": "dft", "version": "0.2.0 for most permittivities and relaxations of superlattices", "settings": "PAW at 520 eV. Each layer is relaxed in r²SCAN as a strained bulk crystal. Its band edges are those of a dielectric-dependent hybrid, which is PBE0 with its share of exact exchange set once to the inverse of the layer's electronic permittivity in r²SCAN. r²SCAN adds the shifts from a finer k-mesh and from spin–orbit coupling. The potentials at the atoms of an r²SCAN superlattice line up the two layers, whose middles are held while the interfaces relax, and the barriers are the mean of its two interfaces'."}, "check_against_measurements": {"summary": "The barrier for holes was compared with five measured junctions (Schafranek et al., 2011; Treske et al., 2015; Baniecki et al., 2017; Kim et al., 2019; Hoffmann et al., 2026), which are too few for a verdict. Two of the five are photoemission values that their authors think 0.3 and 0.4 eV too small, and two more junctions were left out since laboratories disagree. Its mean error was 0.58 eV in a value, more than the measured values' mean size of 0.34 eV, and 0.43 eV in a change between two junctions, which beats predicting no change (0.73 eV) only through one of the five. Two barriers calculated as 1.1 eV were measured as 0.16 and 0.30 eV, and one calculated as −0.54 eV as 0.15 eV. HSE06, which hadn't been chosen beforehand, did better on the same five, with 0.37 eV in a value and 0.16 eV in a change. The barrier for electrons did worse than predicting no change, with a mean error of 1.2 eV on six junctions, whose values were derived from valence offsets and gaps, or from tunnelling fits that their authors call underestimates (Kim et al., 2017 and 2019; Cho et al., 2021). Alloys and the gaps are unchecked.", "properties": {"barrier for holes": {"bar": "missed, with too few cases, an error in a change of 0.43 eV, against a bar of 0.35 and 0.73 for predicting no change, and an error in a value of 0.58 eV, against a bar of 0.17", "least_change_taken_as_resolved": "0.75 eV"}}, "failed": {"barrier for electrons": "an error in a change of 0.83 eV, against a bar of 0.13 and 0.27 for predicting no change"}}, "warnings": "An alloy is one small ordered cell, the interfaces are undoped, and the atoms don't vibrate. Whether a layer could be grown, or would relax its strain, separate or take another structure, is untested. Each bulk layer keeps a centre of inversion, so a ferroelectric is calculated unpolarised. The superlattice's free planes can polarise. In five junctions with a titanate, barring their moves in the plane changed the r²SCAN line-up by up to 0.05 eV. Relaxed in the DFT code's r²SCAN, eleven alloys' lattice constants lay from 0.1% below to 0.8% above the interpolated ones, so an alloy's strains can be out by that much. Two B cations in equal amounts are in rock-salt order, whose gap may be far from a random alloy's. The layers share an AO plane at one interface and a BO₂ plane at the other, and the barriers are the mean of the two. Those planes leave no charge even where the cations' valences differ, so any electron gas is left out.", "definitions": "The barrier for electrons is the second layer's conduction edge less the first's, and that for holes is the first's valence edge less the second's. Of the four methods, the last is the result, and the only one that the check against measurements speaks of. The substrate only sets the lattice in the plane. Strain is positive under tension, against a lattice that in an alloy is interpolated linearly between calculated ones.", "barriers_from_the_first_layer_into_the_second_eV": {"r²SCAN": {"electrons": 0.168, "holes": -0.735}, "HSE06": {"electrons": 0.226, "holes": -1.065}, "dielectric-dependent hybrid": {"electrons": 0.039, "holes": -1.214}, "that hybrid with spin–orbit coupling": {"electrons": 0.002, "holes": -1.208}}, "calculated_alignment": "between straddling and staggered, as one barrier is under 0.1 eV", "layers": [{"material": "Ba₀.₅Sr₀.₅Zr₀.₂₅Ti₀.₇₅O₃", "is_an_ordered_model_of_an_alloy": true, "strains_along_the_cell_vectors_in_the_plane_percent": [-2.39, -2.39], "principal_strains_in_the_plane_percent": [-2.39, -2.39], "strain_along_the_growth_percent": 2.11, "mean_bonds_A": {"Zr–O": 2.066, "Ti–O": 1.966}, "mean_B_O_B_angles_degrees": {"in the plane": 170.1, "across the plane": 180.0}, "electronic_permittivity_r2scan": 5.38, "share_of_exact_exchange": 0.186, "orbitals_of_the_edges_r2scan": {"valence": {"O 2p": 0.998}, "conduction": {"Ti 3d": 0.998}}, "gap_eV": {"r²SCAN": 2.376, "HSE06": 3.46, "dielectric-dependent hybrid": 3.617, "that hybrid with spin–orbit coupling": 3.615}, "structure_before_relaxing_A": {"symbols": ["O", "O", "O", "O", "O", "O", "O", "O", "O", "O", "O", "O", "Zr", "Ti", "Ti", "Ti", "Ba", "Sr", "Ba", "Sr"], "cell": [[5.524, 0.0, 0.0], [0.0, 5.524, 0.0], [0.0, 0.0, 8.120798]], "positions": [[1.2429, 1.5191, -0.202995], [4.0049, 1.2429, 0.202995], [1.5191, 4.2811, -0.202995], [4.2811, 4.0049, 0.202995], [0.276233, 0.0, 2.030199], [2.485767, 2.762, 2.030199], [1.2429, 1.5191, 4.263394], [4.0049, 1.2429, 3.857403], [1.5191, 4.2811, 4.263394], [4.2811, 4.0049, 3.857403], [-0.276233, 0.0, 6.090598], [3.038233, 2.762, 6.090598], [0.0, 0.0, 0.0], [2.762, 2.762, 0.0], [0.0, 0.0, 4.060399], [2.762, 2.762, 4.060399], [2.762, 0.0, 2.030199], [0.0, 2.762, 2.030199], [2.762, 0.0, 6.090598], [0.0, 2.762, 6.090598]]}, "structure_after_relaxing_A": {"symbols": ["O", "O", "O", "O", "O", "O", "O", "O", "O", "O", "O", "O", "Zr", "Ti", "Ti", "Ti", "Ba", "Sr", "Ba", "Sr"], "cell": [[5.524, 0.0, 0.0], [0.0, 5.524, 0.0], [0.000115, 5.7e-05, 8.172683]], "positions": [[1.199453, 1.656165, 8.172659], [3.902694, 1.237584, 8.9e-05], [1.621421, 4.286473, 8.172594], [4.324663, 3.867893, 2.4e-05], [7.9e-05, -4.4e-05, 2.113439], [2.761987, 2.762092, 2.074735], [1.388292, 1.373723, 4.086331], [4.194285, 1.431935, 4.08629], [1.329831, 4.092122, 4.086393], [4.135823, 4.150335, 4.086352], [5.524036, 0.000101, 6.059244], [2.762129, 2.761965, 6.097948], [0.0, -0.0, -0.0], [2.762, 2.762, -0.0], [5.8e-05, 2.9e-05, 4.086341], [2.762058, 2.762029, 4.086341], [2.762031, 3.2e-05, 2.106161], [6.6e-05, 2.762004, 2.120064], [2.762085, 2.6e-05, 6.066522], [5e-05, 2.762054, 6.052619]]}}, {"material": "PbTiO₃", "is_an_ordered_model_of_an_alloy": false, "strains_along_the_cell_vectors_in_the_plane_percent": [-0.72, -0.72], "principal_strains_in_the_plane_percent": [-0.72, -0.72], "strain_along_the_growth_percent": 0.75, "mean_bonds_A": {"Ti–O": 1.966}, "mean_B_O_B_angles_degrees": {"in the plane": 171.3, "across the plane": 179.8}, "electronic_permittivity_r2scan": 7.59, "share_of_exact_exchange": 0.132, "orbitals_of_the_edges_r2scan": {"valence": {"O 2p": 0.729, "Pb 6s": 0.269}, "conduction": {"Ti 3d": 0.999}}, "gap_eV": {"r²SCAN": 1.809, "HSE06": 2.621, "dielectric-dependent hybrid": 2.442, "that hybrid with spin–orbit coupling": 2.41}, "structure_before_relaxing_A": {"symbols": ["O", "O", "O", "O", "O", "O", "O", "O", "O", "O", "O", "O", "Ti", "Ti", "Ti", "Ti", "Pb", "Pb", "Pb", "Pb"], "cell": [[5.524, 0.0, 0.0], [0.0, 5.524, 0.0], [0.0, 0.0, 7.903139]], "positions": [[1.2429, 1.5191, -0.197571], [4.0049, 1.2429, 0.197571], [1.5191, 4.2811, -0.197571], [4.2811, 4.0049, 0.197571], [0.276211, 0.0, 1.975785], [2.485789, 2.762, 1.975785], [1.5191, 1.2429, 4.14914], [4.2811, 1.5191, 3.753999], [1.2429, 4.0049, 4.14914], [4.0049, 4.2811, 3.753999], [-0.276211, 0.0, 5.927354], [3.038211, 2.762, 5.927354], [0.0, 0.0, 0.0], [2.762, 2.762, 0.0], [0.0, 0.0, 3.951569], [2.762, 2.762, 3.951569], [2.762, 0.0, 1.975785], [0.0, 2.762, 1.975785], [2.762, 0.0, 5.927354], [0.0, 2.762, 5.927354]]}, "structure_after_relaxing_A": {"symbols": ["O", "O", "O", "O", "O", "O", "O", "O", "O", "O", "O", "O", "Ti", "Ti", "Ti", "Ti", "Pb", "Pb", "Pb", "Pb"], "cell": [[5.524, 0.0, 0.0], [0.0, 5.524, 0.0], [0.0, -0.000672, 7.927784]], "positions": [[1.275947, 1.485381, 7.925175], [4.037947, 1.275946, 0.002609], [1.486053, 4.247381, 7.925175], [4.248053, 4.037946, 0.002609], [0.004009, -0.000168, 1.981946], [2.757991, 2.761832, 1.981946], [1.486053, 1.27561, 3.966501], [4.248053, 1.485717, 3.961283], [1.275947, 4.03761, 3.966501], [4.037947, 4.247717, 3.961283], [5.519991, -0.000504, 5.945838], [2.766009, 2.761496, 5.945838], [-0.0, -0.0, -0.0], [2.762, 2.762, -0.0], [0.0, -0.000336, 3.963892], [2.762, 2.761664, 3.963892], [2.761705, -0.000168, 1.981946], [0.000295, 2.761832, 1.981946], [2.762295, -0.000504, 5.945838], [-0.000295, 2.761496, 5.945838]]}}], "superlattice": {"thicknesses_A": {"Ba₀.₅Sr₀.₅Zr₀.₂₅Ti₀.₇₅O₃": 22.5, "PbTiO₃": 25.8}, "atoms_held": [1, 3, 6, 8, 11, 14, 17, 20, 23, 26, 29, 31, 34, 36, 39, 42, 45, 48, 51, 53, 56, 59, 63, 66, 70, 73, 76, 79, 82, 85, 89, 92, 95, 98, 102, 105, 108, 111, 115, 118], "structure_before_relaxing_A": {"symbols": ["O", "O", "O", "O", "O", "O", "O", "O", "O", "O", "O", "O", "O", "O", "O", "O", "O", "O", "O", "O", "O", "O", "O", "O", "O", "O", "O", "O", "O", "O", "O", "O", "O", "Zr", "Zr", "Zr", "Ti", "Ti", "Ti", "Ti", "Ti", "Ti", "Ti", "Ti", "Ba", "Ba", "Ba", "Sr", "Sr", "Sr", "Ba", "Ba", "Sr", "Sr", "Sr", "O", "O", "O", "O", "O", "O", "O", "O", "O", "O", "O", "O", "O", "O", "O", "O", "O", "O", "O", "O", "O", "O", "O", "O", "O", "O", "O", "O", "O", "O", "O", "O", "O", "O", "O", "O", "O", "O", "O", "Ti", "Ti", "Ti", "Ti", "Ti", "Ti", "Ti", "Ti", "Ti", "Ti", "Ti", "Ti", "Ti", "Pb", "Pb", "Pb", "Pb", "Pb", "Pb", "Pb", "Pb", "Pb", "Pb", "Pb", "Pb", "Pb"], "cell": [[5.524, 0.0, 0.0], [0.0, 5.524, 0.0], [0.000316, -0.002027, 48.240176]], "positions": [[1.199654, 1.65408, 48.240152], [1.199453, 1.656165, 8.172659], [1.199568, 1.656222, 16.345342], [3.902809, 1.237641, 8.172772], [3.902924, 1.237698, 16.345455], [1.621622, 4.284388, 48.240087], [1.621421, 4.286473, 8.172594], [1.621536, 4.28653, 16.345277], [4.324778, 3.86795, 8.172707], [4.324893, 3.868007, 16.34539], [7.9e-05, -4.4e-05, 2.113439], [0.000194, 1.3e-05, 10.286122], [0.000309, 7e-05, 18.458805], [2.761987, 2.762092, 2.074735], [2.762102, 2.762149, 10.247418], [2.762217, 2.762206, 18.420101], [1.388292, 1.373723, 4.086331], [1.388407, 1.37378, 12.259014], [1.388522, 1.373837, 20.431697], [4.194285, 1.431935, 4.08629], [4.1944, 1.431992, 12.258973], [4.194515, 1.432049, 20.431656], [1.329831, 4.092122, 4.086393], [1.329946, 4.092179, 12.259076], [1.330061, 4.092236, 20.431759], [4.135823, 4.150335, 4.086352], [4.135938, 4.150392, 12.259035], [4.136053, 4.150449, 20.431718], [5.524036, 0.000101, 6.059244], [0.000151, 0.000158, 14.231927], [2.762129, 2.761965, 6.097948], [2.762244, 2.762022, 14.270631], [2.762359, 2.762079, 22.443314], [-0.0, -0.0, 0.0], [0.000115, 5.7e-05, 8.172683], [0.00023, 0.000114, 16.345366], [2.762115, 2.762057, 8.172683], [2.76223, 2.762114, 16.345366], [5.8e-05, 2.9e-05, 4.086341], [0.000173, 8.6e-05, 12.259024], [0.000288, 0.000143, 20.431707], [2.762058, 2.762029, 4.086341], [2.762173, 2.762086, 12.259024], [2.762288, 2.762143, 20.431707], [2.762031, 3.2e-05, 2.106161], [2.762146, 8.9e-05, 10.278844], [2.762261, 0.000146, 18.451527], [6.6e-05, 2.762004, 2.120064], [0.000181, 2.762061, 10.292747], [0.000296, 2.762118, 18.46543], [2.762085, 2.6e-05, 6.066522], [2.7622, 8.3e-05, 14.239205], [5e-05, 2.762054, 6.052619], [0.000165, 2.762111, 14.225302], [0.00028, 2.762168, 22.397985], [1.276263, 1.486042, 24.454215], [1.276263, 1.48537, 32.381999], [1.276263, 1.484698, 40.309783], [4.038263, 1.275935, 24.459433], [4.038263, 1.275263, 32.387217], [4.038263, 1.274591, 40.315001], [4.037947, 1.275946, 0.002609], [1.486369, 4.248042, 24.454215], [1.486369, 4.24737, 32.381999], [1.486369, 4.246698, 40.309783], [4.248369, 4.037935, 24.459433], [4.248369, 4.037263, 32.387217], [4.248369, 4.036591, 40.315001], [4.248053, 4.037946, 0.002609], [0.004325, -0.000179, 26.43877], [0.004325, -0.000851, 34.366554], [0.004325, -0.001523, 42.294338], [2.758307, 2.761821, 26.43877], [2.758307, 2.761149, 34.366554], [2.758307, 2.760477, 42.294338], [1.486369, 1.275599, 28.423325], [1.486369, 1.274927, 36.351109], [1.486369, 1.274255, 44.278893], [4.248369, 1.485706, 28.418107], [4.248369, 1.485034, 36.345891], [4.248369, 1.484362, 44.273675], [1.276263, 4.037599, 28.423325], [1.276263, 4.036927, 36.351109], [1.276263, 4.036255, 44.278893], [4.038263, 4.247706, 28.418107], [4.038263, 4.247034, 36.345891], [4.038263, 4.246362, 44.273675], [5.520307, 0.000157, 22.474878], [5.520307, -0.000515, 30.402662], [5.520307, -0.001187, 38.330446], [5.520307, -0.001859, 46.25823], [2.766325, 2.761485, 30.402662], [2.766325, 2.760813, 38.330446], [2.766325, 2.760141, 46.25823], [0.000316, -1.1e-05, 24.456824], [0.000316, -0.000683, 32.384608], [0.000316, -0.001355, 40.312392], [2.762316, 2.761989, 24.456824], [2.762316, 2.761317, 32.384608], [2.762316, 2.760645, 40.312392], [2.762, 2.762, 0.0], [0.000316, -0.000347, 28.420716], [0.000316, -0.001019, 36.3485], [0.000316, -0.001691, 44.276284], [2.762316, 2.761653, 28.420716], [2.762316, 2.760981, 36.3485], [2.762316, 2.760309, 44.276284], [2.762021, -0.000179, 26.43877], [2.762021, -0.000851, 34.366554], [2.762021, -0.001523, 42.294338], [0.000611, 2.761821, 26.43877], [0.000611, 2.761149, 34.366554], [0.000611, 2.760477, 42.294338], [2.762611, 0.000157, 22.474878], [2.762611, -0.000515, 30.402662], [2.762611, -0.001187, 38.330446], [2.762611, -0.001859, 46.25823], [5.524021, 2.761485, 30.402662], [5.524021, 2.760813, 38.330446], [5.524021, 2.760141, 46.25823]]}, "structure_after_relaxing_A": {"symbols": ["O", "O", "O", "O", "O", "O", "O", "O", "O", "O", "O", "O", "O", "O", "O", "O", "O", "O", "O", "O", "O", "O", "O", "O", "O", "O", "O", "O", "O", "O", "O", "O", "O", "Zr", "Zr", "Zr", "Ti", "Ti", "Ti", "Ti", "Ti", "Ti", "Ti", "Ti", "Ba", "Ba", "Ba", "Sr", "Sr", "Sr", "Ba", "Ba", "Sr", "Sr", "Sr", "O", "O", "O", "O", "O", "O", "O", "O", "O", "O", "O", "O", "O", "O", "O", "O", "O", "O", "O", "O", "O", "O", "O", "O", "O", "O", "O", "O", "O", "O", "O", "O", "O", "O", "O", "O", "O", "O", "O", "Ti", "Ti", "Ti", "Ti", "Ti", "Ti", "Ti", "Ti", "Ti", "Ti", "Ti", "Ti", "Ti", "Pb", "Pb", "Pb", "Pb", "Pb", "Pb", "Pb", "Pb", "Pb", "Pb", "Pb", "Pb", "Pb"], "cell": [[5.524, 0.0, 0.0], [0.0, 5.524, 0.0], [0.000316, -0.002027, 48.240176]], "positions": [[1.17803, 1.678693, 48.37469], [1.199453, 1.656165, 8.172659], [1.199194, 1.661667, 16.345043], [3.902809, 1.237641, 8.172772], [3.89596, 1.236567, 16.351202], [1.67198, 4.326573, 48.23989], [1.621421, 4.286473, 8.172594], [1.62857, 4.287686, 16.350998], [4.324778, 3.86795, 8.172707], [4.325268, 3.862597, 16.345129], [0.004473, 0.002357, 2.153198], [0.000194, 1.3e-05, 10.286122], [0.000556, -1.8e-05, 18.470273], [2.761992, 2.760399, 2.107543], [2.762102, 2.762149, 10.247418], [2.76197, 2.762183, 18.455237], [1.391469, 1.375811, 4.120377], [1.388407, 1.37378, 12.259014], [1.400162, 1.362918, 20.464551], [4.193831, 1.432577, 4.113532], [4.1944, 1.431992, 12.258973], [4.203746, 1.442402, 20.453928], [1.334569, 4.090154, 4.113286], [1.329946, 4.092179, 12.259076], [1.32074, 4.081876, 20.454808], [4.138201, 4.146266, 4.117347], [4.135938, 4.150392, 12.259035], [4.124205, 4.161349, 20.463919], [5.525001, -0.001316, 6.074475], [0.000151, 0.000158, 14.231927], [2.763847, 2.761717, 6.116127], [2.762244, 2.762022, 14.270631], [2.763254, 2.76184, 22.453641], [0.002477, -0.004076, 0.019067], [0.000115, 5.7e-05, 8.172683], [0.000263, 0.000116, 16.378746], [2.762115, 2.762057, 8.172683], [2.762202, 2.762121, 16.301051], [0.001319, -0.002003, 4.10088], [0.000173, 8.6e-05, 12.259024], [0.000755, 0.000174, 20.506377], [2.762676, 2.759757, 4.128515], [2.762173, 2.762086, 12.259024], [2.762813, 2.762184, 20.39562], [2.764974, -0.002197, 2.134167], [2.762146, 8.9e-05, 10.278844], [2.762408, 0.000126, 18.4864], [0.00072, 2.75884, 2.18622], [0.000181, 2.762061, 10.292747], [0.000492, 2.762135, 18.490894], [2.763095, -0.000815, 6.080395], [2.7622, 8.3e-05, 14.239205], [0.000287, 2.762106, 6.071463], [0.000165, 2.762111, 14.225302], [0.000625, 2.762206, 22.421612], [1.26316, 1.49537, 24.40073], [1.276263, 1.48537, 32.381999], [1.277982, 1.479315, 40.297296], [4.039749, 1.274261, 24.402295], [4.038263, 1.275263, 32.387217], [4.042732, 1.274416, 40.302854], [3.863277, 1.198021, 0.000764], [1.484577, 4.249474, 24.400383], [1.486369, 4.24737, 32.381999], [1.483808, 4.245679, 40.29881], [4.261109, 4.028501, 24.402329], [4.248369, 4.037263, 32.387217], [4.247862, 4.040746, 40.304961], [4.352715, 3.843311, 0.1434], [0.002097, -0.000294, 26.404307], [0.004325, -0.000851, 34.366554], [0.006537, 0.002587, 42.268269], [2.76035, 2.761819, 26.423598], [2.758307, 2.761149, 34.366554], [2.759515, 2.758511, 42.270257], [1.498832, 1.258415, 28.402491], [1.486369, 1.274927, 36.351109], [1.489053, 1.27773, 44.250431], [4.264028, 1.496646, 28.39935], [4.248369, 1.485034, 36.345891], [4.253666, 1.490249, 44.243364], [1.260797, 4.026833, 28.402664], [1.276263, 4.036927, 36.351109], [1.278707, 4.037395, 44.247722], [4.025821, 4.2651, 28.399382], [4.038263, 4.247034, 36.345891], [4.040726, 4.249157, 44.240444], [5.523149, 5e-05, 22.437263], [5.521298, -0.000433, 30.389805], [5.520307, -0.001187, 38.330446], [5.522733, 0.000972, 46.184603], [2.765616, 2.761438, 30.395563], [2.766325, 2.760813, 38.330446], [2.775261, 2.769812, 46.242089], [0.000948, 0.000102, 24.448984], [0.000316, -0.000683, 32.384608], [0.001955, -0.001309, 40.282845], [2.762764, 2.762037, 24.372139], [2.762316, 2.761317, 32.384608], [2.764132, 2.76044, 40.318687], [2.762834, 2.758662, 0.091614], [0.000208, -0.000373, 28.419884], [0.000316, -0.001019, 36.3485], [-7.8e-05, -0.012938, 44.207383], [2.762537, 2.761628, 28.379888], [2.762316, 2.760981, 36.3485], [2.762037, 2.748528, 44.292639], [2.762547, -0.000111, 26.421971], [2.762021, -0.000851, 34.366554], [2.763954, -0.005495, 42.257714], [0.001047, 2.761907, 26.405879], [0.000611, 2.761149, 34.366554], [0.002791, 2.754514, 42.269221], [2.763111, 0.000165, 22.472781], [2.762277, -0.000493, 30.393657], [2.762611, -0.001187, 38.330446], [2.76195, -0.019595, 46.170965], [5.523933, 2.761484, 30.392345], [5.524021, 2.760813, 38.330446], [5.51579, 2.746918, 46.216586]]}}, "run_times": ["r²SCAN relaxation of a strained layer in the DFT code, 4 runs (20 atoms): 38 to 89 s each on 16 vCPUs (AMD EPYC, Intel Xeon).", "r²SCAN bands and permittivity of a strained layer in the DFT code, 2 runs (20 atoms): 157 to 265 s each on 16 vCPUs (Intel Xeon).", "r²SCAN, HSE06, dielectric-dependent hybrid and spin–orbit levels of a strained layer in the DFT code, 2 runs (20 atoms): 142 to 245 s each on 16 vCPUs (AMD EPYC, Intel Xeon).", "r²SCAN relaxation of the superlattice (120 atoms): 206 s on 16 vCPUs (AMD EPYC)."]}